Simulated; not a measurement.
{"material": "amorphous AlNbO₄ on GaN", "family": "amorphous insulators on GaN and silicon carbide", "design": {"channel": "GaN", "host": "Nb", "guest": "Al", "share": 0.5, "nitrogen": 0}, "what": "one periodic stack of amorphous AlNbO₄ and GaN(0001), with two interfaces", "formula": "Al19Ga120Nb19H18N120O85", "method": "Quenched from the melt with the learned potential PET-MAD, and partly relaxed in r²SCAN with the channel's inner planes held. The barriers use this stack's line-up, HSE06 edges for the channel, and dielectric-dependent PBE0 edges for the vibrating glass. The channel is two mirrored halves, whose backs are capped with hydrogen and face each other across a gap.", "check_against_measurements": {"summary": "Barriers for holes were compared with 18 photoemission values from three groups, mostly of simple oxides on GaN. A change of insulator within one group's values was 0.63 eV off, against 1.03 eV for predicting no change, but among the metal oxides alone it was hardly better than predicting no change. Barriers for electrons failed the same check (1.6 eV off, no better than no change), and oxynitrides, the interface's own dipole and the other properties are unchecked.", "properties": {"barrier for holes": {"bar": "missed, with an error in a change of 0.63 eV, where 0.5 was allowed and predicting no change gives 1.03", "least_change_taken_as_resolved": "0.65 eV"}}, "failed": {"barrier for electrons": "an error in a change of 1.63 eV, against a bar of 0.50 and 1.60 for predicting no change"}}, "known_limit": "Against 12 measured cases on GaN and SiC, ten of this method's conduction edges were within about 0.8 eV, as often high as low. MgO's was about 3 eV too low, and that of an oxide of Al and Ti 1.5 eV too high. So a change in the barrier for electrons between insulators was no better than predicting none.", "caveats": ["By our own rule, a cell is partly crystallised if its cations' strongest Bragg peak is over half a perfect crystal's. Glassy ones have 0.15 to 0.4 of it, and some lie between.", "The hybrid's gaps of these glasses can miss those of real films by about 2 eV either way. Silica's is 9.9 eV against a measured 8.9 (Afanas'ev and Stesmans, 2000), and MgO's barriers on GaN are 2.3 eV for holes and 0.1 for electrons, against a measured 1.2 and 2.8 (Supardan and colleagues, 2019)."], "against_photoemission": "This very pair wasn't compared. In the check's Al₂O₃ on GaN, the insulator's conduction edge over the channel's valence edge is 0.13 eV above the median of 3 series of measurements (whose values span 0.8 eV), and the barrier for holes is within 0.1 eV of the median of 2 series of measurements (whose values span 0.8 eV). In the check's Al₀.₆₄Ti₀.₃₆O₁.₆₈ on GaN, the insulator's conduction edge over the channel's valence edge is 1.55 eV above one group's measured value, and the barrier for holes is 0.66 eV above one group's measured value. This design may miss by another amount.", "quench_ps": 13.8, "partly_crystallised": false, "strongest_bragg_peak_of_the_cations": 0.221, "barriers_ev": {"electrons": 1.448, "holes": 1.263}, "r2scan_gap_at_one_k_point_ev": 2.212, "largest_force_left_ev_angstrom": 0.066, "structure_from_learned_potential": {"lattice_angstrom": [[9.567, 5.524, 0.0], [-9.567, 5.524, 0.0], [0.0, 0.0, 46.696]], "sites_fractional": [["Ga", 0.9974, 0.503, 0.6041], ["Ga", 0.1644, 0.8311, 0.6013], ["Ga", 0.0037, 0.0058, 0.5998], ["Ga", 0.1695, 0.3387, 0.5995], ["Ga", 0.3334, 0.6682, 0.6004], ["Ga", 0.3316, 0.1642, 0.5985], ["Ga", 0.5019, 0.5016, 0.5987], ["Ga", 0.668, 0.838, 0.5993], ["Ga", 0.5001, 0.0025, 0.602], ["Ga", 0.6651, 0.3301, 0.6014], ["Ga", 0.8337, 0.6671, 0.5978], ["Ga", 0.842, 0.1717, 0.6046], ["N", 0.1666, 0.6668, 0.5878], ["N", 0.3326, 0.9961, 0.5866], ["N", 0.1697, 0.1724, 0.5857], ["N", 0.3357, 0.5037, 0.5864], ["N", 0.4998, 0.8361, 0.5873], ["N", 0.4999, 0.3332, 0.587], ["N", 0.6672, 0.6701, 0.586], ["N", 0.8355, 0.0033, 0.5875], ["N", 0.6715, 0.1655, 0.5886], ["N", 0.8288, 0.4964, 0.587], ["N", 0.0011, 0.8367, 0.5865], ["N", 0.0023, 0.3402, 0.5879], ["Ga", 0.1659, 0.6661, 0.5459], ["Ga", 0.3333, 0.9984, 0.5451], ["Ga", 0.1671, 0.1676, 0.5445], ["Ga", 0.3332, 0.5004, 0.5448], ["Ga", 0.4996, 0.8339, 0.5453], ["Ga", 0.5006, 0.3333, 0.545], ["Ga", 0.6669, 0.6674, 0.5445], ["Ga", 0.8339, 0.0014, 0.5456], ["Ga", 0.668, 0.1661, 0.5463], ["Ga", 0.833, 0.4986, 0.5454], ["Ga", 0.0009, 0.8345, 0.5449], ["Ga", 0.9995, 0.3344, 0.5461], ["N", 0.0, 0.5, 0.5315], ["N", 0.1667, 0.8333, 0.5315], ["N", 0.0, 0.0, 0.5315], ["N", 0.1667, 0.3333, 0.5315], ["N", 0.3333, 0.6667, 0.5315], ["N", 0.3333, 0.1667, 0.5315], ["N", 0.5, 0.5, 0.5315], ["N", 0.6667, 0.8333, 0.5315], ["N", 0.5, 0.0, 0.5315], ["N", 0.6667, 0.3333, 0.5315], ["N", 0.8333, 0.6667, 0.5315], ["N", 0.8333, 0.1667, 0.5315], ["Ga", 0.0, 0.5, 0.4896], ["Ga", 0.1667, 0.8333, 0.4896], ["Ga", 0.0, 0.0, 0.4896], ["Ga", 0.1667, 0.3333, 0.4896], ["Ga", 0.3333, 0.6667, 0.4896], ["Ga", 0.3333, 0.1667, 0.4896], ["Ga", 0.5, 0.5, 0.4896], ["Ga", 0.6667, 0.8333, 0.4896], ["Ga", 0.5, 0.0, 0.4896], ["Ga", 0.6667, 0.3333, 0.4896], ["Ga", 0.8333, 0.6667, 0.4896], ["Ga", 0.8333, 0.1667, 0.4896], ["N", 0.1667, 0.6667, 0.4759], ["N", 0.3333, 1.0, 0.4759], ["N", 0.1667, 0.1667, 0.4759], ["N", 0.3333, 0.5, 0.4759], ["N", 0.5, 0.8333, 0.4759], ["N", 0.5, 0.3333, 0.4759], ["N", 0.6667, 0.6667, 0.4759], ["N", 0.8333, 1.0, 0.4759], ["N", 0.6667, 0.1667, 0.4759], ["N", 0.8333, 0.5, 0.4759], ["N", 0.0, 0.8333, 0.4759], ["N", 1.0, 0.3333, 0.4759], ["Ga", 0.1667, 0.6667, 0.434], ["Ga", 0.3333, 1.0, 0.434], ["Ga", 0.1667, 0.1667, 0.434], ["Ga", 0.3333, 0.5, 0.434], ["Ga", 0.5, 0.8333, 0.434], ["Ga", 0.5, 0.3333, 0.434], ["Ga", 0.6667, 0.6667, 0.434], ["Ga", 0.8333, 1.0, 0.434], ["Ga", 0.6667, 0.1667, 0.434], ["Ga", 0.8333, 0.5, 0.434], ["Ga", 0.0, 0.8333, 0.434], ["Ga", 1.0, 0.3333, 0.434], ["N", 0.0, 0.5, 0.4203], ["N", 0.1667, 0.8333, 0.4203], ["N", 0.0, 0.0, 0.4203], ["N", 0.1667, 0.3333, 0.4203], ["N", 0.3333, 0.6667, 0.4203], ["N", 0.3333, 0.1667, 0.4203], ["N", 0.5, 0.5, 0.4203], ["N", 0.6667, 0.8333, 0.4203], ["N", 0.5, 0.0, 0.4203], ["N", 0.6667, 0.3333, 0.4203], ["N", 0.8333, 0.6667, 0.4203], ["N", 0.8333, 0.1667, 0.4203], ["Ga", 0.0, 0.5, 0.3784], ["Ga", 0.1667, 0.8333, 0.3784], ["Ga", 0.0, 0.0, 0.3784], ["Ga", 0.1667, 0.3333, 0.3784], ["Ga", 0.3333, 0.6667, 0.3784], ["Ga", 0.3333, 0.1667, 0.3784], ["Ga", 0.5, 0.5, 0.3784], ["Ga", 0.6667, 0.8333, 0.3784], ["Ga", 0.5, 0.0, 0.3784], ["Ga", 0.6667, 0.3333, 0.3784], ["Ga", 0.8333, 0.6667, 0.3784], ["Ga", 0.8333, 0.1667, 0.3784], ["N", 0.1667, 0.6667, 0.3647], ["N", 0.3333, 1.0, 0.3647], ["N", 0.1667, 0.1667, 0.3647], ["N", 0.3333, 0.5, 0.3647], ["N", 0.5, 0.8333, 0.3647], ["N", 0.5, 0.3333, 0.3647], ["N", 0.6667, 0.6667, 0.3647], ["N", 0.8333, 1.0, 0.3647], ["N", 0.6667, 0.1667, 0.3647], ["N", 0.8333, 0.5, 0.3647], ["N", 0.0, 0.8333, 0.3647], ["N", 1.0, 0.3333, 0.3647], ["H", 0.3333, 1.0, 0.3428], ["H", 0.1667, 0.1667, 0.3428], ["H", 0.3333, 0.5, 0.3428], ["H", 0.5, 0.8333, 0.3428], ["H", 0.6667, 0.6667, 0.3428], ["H", 0.6667, 0.1667, 0.3428], ["H", 0.8333, 0.5, 0.3428], ["H", 0.0, 0.8333, 0.3428], ["H", 1.0, 0.3333, 0.3428], ["Ga", 0.0008, 0.5048, 0.0013], ["Ga", 0.1693, 0.8402, 0.9996], ["Ga", 0.0055, 0.0099, 0.0], ["Ga", 0.1733, 0.339, 0.0007], ["Ga", 0.3307, 0.6643, 0.9982], ["Ga", 0.3348, 0.1699, 0.0028], ["Ga", 0.5071, 0.4991, 0.9985], ["Ga", 0.6673, 0.8386, 0.9987], ["Ga", 0.5011, 0.0031, 0.0027], ["Ga", 0.6657, 0.3323, 0.0021], ["Ga", 0.8389, 0.6737, 0.0006], ["Ga", 0.8335, 0.1731, 0.9997], ["N", 0.1691, 0.673, 0.0131], ["N", 0.333, 0.0022, 0.0152], ["N", 0.1683, 0.1716, 0.0151], ["N", 0.3424, 0.5048, 0.0131], ["N", 0.4985, 0.8315, 0.0127], ["N", 0.5009, 0.3359, 0.0149], ["N", 0.669, 0.6716, 0.0127], ["N", 0.8345, 0.0044, 0.0123], ["N", 0.6668, 0.1667, 0.0157], ["N", 0.8326, 0.5049, 0.0144], ["N", 0.0031, 0.8404, 0.0138], ["N", 0.0049, 0.3383, 0.0137], ["Ga", 0.1676, 0.668, 0.0552], ["Ga", 0.3328, 0.9998, 0.0563], ["Ga", 0.1666, 0.1672, 0.0562], ["Ga", 0.3352, 0.5009, 0.0551], ["Ga", 0.4996, 0.8321, 0.0551], ["Ga", 0.5003, 0.3343, 0.0562], ["Ga", 0.6667, 0.6671, 0.0549], ["Ga", 0.8333, 0.0005, 0.0549], ["Ga", 0.6669, 0.1666, 0.0565], ["Ga", 0.8333, 0.501, 0.0559], ["Ga", 0.0008, 0.8344, 0.0555], ["Ga", 0.0007, 0.3336, 0.0555], ["N", 0.0, 0.5, 0.0693], ["N", 0.1667, 0.8333, 0.0693], ["N", 0.0, 0.0, 0.0693], ["N", 0.1667, 0.3333, 0.0693], ["N", 0.3333, 0.6667, 0.0693], ["N", 0.3333, 0.1667, 0.0693], ["N", 0.5, 0.5, 0.0693], ["N", 0.6667, 0.8333, 0.0693], ["N", 0.5, 0.0, 0.0693], ["N", 0.6667, 0.3333, 0.0693], ["N", 0.8333, 0.6667, 0.0693], ["N", 0.8333, 0.1667, 0.0693], ["Ga", 0.0, 0.5, 0.1112], ["Ga", 0.1667, 0.8333, 0.1112], ["Ga", 0.0, 0.0, 0.1112], ["Ga", 0.1667, 0.3333, 0.1112], ["Ga", 0.3333, 0.6667, 0.1112], ["Ga", 0.3333, 0.1667, 0.1112], ["Ga", 0.5, 0.5, 0.1112], ["Ga", 0.6667, 0.8333, 0.1112], ["Ga", 0.5, 0.0, 0.1112], ["Ga", 0.6667, 0.3333, 0.1112], ["Ga", 0.8333, 0.6667, 0.1112], ["Ga", 0.8333, 0.1667, 0.1112], ["N", 0.1667, 0.6667, 0.1249], ["N", 0.3333, 1.0, 0.1249], ["N", 0.1667, 0.1667, 0.1249], ["N", 0.3333, 0.5, 0.1249], ["N", 0.5, 0.8333, 0.1249], ["N", 0.5, 0.3333, 0.1249], ["N", 0.6667, 0.6667, 0.1249], ["N", 0.8333, 1.0, 0.1249], ["N", 0.6667, 0.1667, 0.1249], ["N", 0.8333, 0.5, 0.1249], ["N", 0.0, 0.8333, 0.1249], ["N", 1.0, 0.3333, 0.1249], ["Ga", 0.1667, 0.6667, 0.1669], ["Ga", 0.3333, 1.0, 0.1669], ["Ga", 0.1667, 0.1667, 0.1669], ["Ga", 0.3333, 0.5, 0.1669], ["Ga", 0.5, 0.8333, 0.1669], ["Ga", 0.5, 0.3333, 0.1669], ["Ga", 0.6667, 0.6667, 0.1669], ["Ga", 0.8333, 1.0, 0.1669], ["Ga", 0.6667, 0.1667, 0.1669], ["Ga", 0.8333, 0.5, 0.1669], ["Ga", 0.0, 0.8333, 0.1669], ["Ga", 1.0, 0.3333, 0.1669], ["N", 0.0, 0.5, 0.1806], ["N", 0.1667, 0.8333, 0.1806], ["N", 0.0, 0.0, 0.1806], ["N", 0.1667, 0.3333, 0.1806], ["N", 0.3333, 0.6667, 0.1806], ["N", 0.3333, 0.1667, 0.1806], ["N", 0.5, 0.5, 0.1806], ["N", 0.6667, 0.8333, 0.1806], ["N", 0.5, 0.0, 0.1806], ["N", 0.6667, 0.3333, 0.1806], ["N", 0.8333, 0.6667, 0.1806], ["N", 0.8333, 0.1667, 0.1806], ["Ga", 0.0, 0.5, 0.2225], ["Ga", 0.1667, 0.8333, 0.2225], ["Ga", 0.0, 0.0, 0.2225], ["Ga", 0.1667, 0.3333, 0.2225], ["Ga", 0.3333, 0.6667, 0.2225], ["Ga", 0.3333, 0.1667, 0.2225], ["Ga", 0.5, 0.5, 0.2225], ["Ga", 0.6667, 0.8333, 0.2225], ["Ga", 0.5, 0.0, 0.2225], ["Ga", 0.6667, 0.3333, 0.2225], ["Ga", 0.8333, 0.6667, 0.2225], ["Ga", 0.8333, 0.1667, 0.2225], ["N", 0.1667, 0.6667, 0.2362], ["N", 0.3333, 1.0, 0.2362], ["N", 0.1667, 0.1667, 0.2362], ["N", 0.3333, 0.5, 0.2362], ["N", 0.5, 0.8333, 0.2362], ["N", 0.5, 0.3333, 0.2362], ["N", 0.6667, 0.6667, 0.2362], ["N", 0.8333, 1.0, 0.2362], ["N", 0.6667, 0.1667, 0.2362], ["N", 0.8333, 0.5, 0.2362], ["N", 0.0, 0.8333, 0.2362], ["N", 1.0, 0.3333, 0.2362], ["H", 0.3333, 1.0, 0.258], ["H", 0.1667, 0.1667, 0.258], ["H", 0.3333, 0.5, 0.258], ["H", 0.5, 0.8333, 0.258], ["H", 0.6667, 0.6667, 0.258], ["H", 0.6667, 0.1667, 0.258], ["H", 0.8333, 0.5, 0.258], ["H", 0.0, 0.8333, 0.258], ["H", 1.0, 0.3333, 0.258], ["O", 0.608, 0.2709, 0.6391], ["O", 0.9986, 0.5299, 0.8322], ["O", 0.2565, 0.0545, 0.6853], ["Al", 0.9619, 0.668, 0.6566], ["O", 0.938, 0.7361, 0.74], ["O", 0.5028, 0.3866, 0.904], ["Nb", 0.5587, 0.2708, 0.727], ["Al", 0.5878, 0.3655, 0.9344], ["O", 0.9813, 0.8651, 0.6784], ["Nb", 0.4682, 0.1609, 0.6643], ["O", 0.379, 0.3174, 0.8057], ["O", 0.0392, 0.0305, 0.9601], ["Al", 0.188, 0.1827, 0.9429], ["Al", 0.0448, 0.1969, 0.6548], ["O", 0.0071, 0.3638, 0.9224], ["O", 0.2368, 0.0451, 0.7939], ["O", 0.2272, 0.0173, 0.8598], ["Al", 0.0098, 0.8674, 0.9453], ["Nb", 0.9647, 0.1903, 0.8954], ["Nb", 0.9774, 0.6471, 0.8066], ["O", 0.3803, 0.4994, 0.6896], ["O", 0.5045, 0.3271, 0.6858], ["O", 0.7437, 0.1278, 0.7912], ["Al", 0.6825, 0.6725, 0.9473], ["O", 0.5352, 0.5776, 0.855], ["Al", 0.1787, 0.1075, 0.7109], ["O", 0.5062, 0.1585, 0.8642], ["O", 0.2793, 0.607, 0.9604], ["O", 0.893, 0.1829, 0.6416], ["O", 0.3312, 0.1695, 0.963], ["O", 0.3315, 0.4162, 0.7601], ["Nb", 0.0157, 0.9047, 0.869], ["O", 0.5029, 0.8252, 0.691], ["Al", 0.9344, 0.0921, 0.7178], ["O", 0.0167, 0.9916, 0.7279], ["O", 0.9876, 0.3091, 0.8649], ["O", 0.0273, 0.3914, 0.7877], ["O", 0.5416, 0.193, 0.7624], ["O", 0.3162, 0.1897, 0.7362], ["O", 0.6764, 0.6549, 0.6874], ["O", 0.7837, 0.9345, 0.7067], ["O", 0.8361, 0.022, 0.9141], ["O", 0.9971, 0.8848, 0.9089], ["O", 0.6537, 0.3118, 0.9638], ["O", 0.3012, 0.8959, 0.9098], ["Nb", 0.3572, 0.0251, 0.9397], ["Nb", 0.2058, 0.7499, 0.8829], ["Al", 0.9366, 0.2148, 0.7765], ["O", 0.8925, 0.1815, 0.7409], ["O", 0.9007, 0.6229, 0.6928], ["O", 0.5104, 0.1697, 0.9186], ["Nb", 0.6951, 0.7117, 0.8291], ["O", 0.0041, 0.0686, 0.8695], ["Al", 0.6706, 0.6771, 0.6505], ["O", 0.3719, 0.5281, 0.9106], ["O", 0.2017, 0.3332, 0.9618], ["O", 0.7749, 0.2186, 0.9024], ["O", 0.0347, 0.7244, 0.879], ["O", 0.247, 0.4669, 0.8301], ["O", 0.1207, 0.8219, 0.6404], ["O", 0.6584, 0.8162, 0.9584], ["Al", 0.3436, 0.5062, 0.6545], ["Nb", 0.2128, 0.4787, 0.9301], ["O", 0.1678, 0.7604, 0.7933], ["O", 0.8135, 0.198, 0.9623], ["Nb", 0.8425, 0.3573, 0.9401], ["O", 0.9546, 0.1817, 0.8178], ["O", 0.317, 0.1167, 0.6369], ["O", 0.6977, 0.0611, 0.8538], ["O", 0.8171, 0.6713, 0.6374], ["Al", 0.4975, 0.8326, 0.6541], ["O", 0.6459, 0.8191, 0.6398], ["Nb", 0.2639, 0.9208, 0.8162], ["O", 0.6491, 0.7028, 0.9116], ["Nb", 0.8689, 0.7948, 0.7109], ["O", 0.98, 0.5356, 0.6409], ["O", 0.4452, 0.9826, 0.8032], ["O", 0.7925, 0.6385, 0.8115], ["O", 0.5256, 0.1227, 0.7007], ["O", 0.485, 0.9793, 0.6423], ["O", 0.143, 0.2586, 0.9126], ["Al", 0.5189, 0.5472, 0.8927], ["O", 0.3561, 0.6665, 0.6408], ["O", 0.3426, 0.3165, 0.8599], ["O", 0.1945, 0.3541, 0.6401], ["O", 0.0752, 0.179, 0.6917], ["O", 0.5586, 0.4585, 0.7335], ["Nb", 0.2635, 0.2152, 0.7754], ["O", 0.5578, 0.9231, 0.905], ["Al", 0.5769, 0.0666, 0.777], ["Nb", 0.0573, 0.3872, 0.8264], ["O", 0.9074, 0.545, 0.7735], ["O", 0.5786, 0.966, 0.7479], ["O", 0.6836, 0.7339, 0.7413], ["O", 0.0747, 0.5478, 0.7251], ["O", 0.5665, 0.5023, 0.9594], ["O", 0.4586, 0.9819, 0.9643], ["O", 0.7264, 0.8809, 0.8153], ["Nb", 0.5003, 0.5713, 0.7605], ["O", 0.7504, 0.3672, 0.7245], ["O", 0.1866, 0.5941, 0.9011], ["O", 0.2971, 0.8106, 0.8482], ["O", 0.5077, 0.5278, 0.6385], ["O", 0.2542, 0.1129, 0.9148], ["O", 0.4385, 0.6854, 0.7463], ["Nb", 0.5934, 0.8418, 0.7251], ["O", 0.7615, 0.4488, 0.9208], ["O", 0.8532, 0.7262, 0.9606], ["O", 0.1623, 0.8718, 0.9598], ["O", 0.8169, 0.7863, 0.8602], ["O", 0.0434, 0.828, 0.829], ["O", 0.5225, 0.5919, 0.8018], ["Al", 0.7775, 0.0574, 0.8218], ["Nb", 0.3677, 0.1935, 0.8805], ["Al", 0.1391, 0.9764, 0.6563], ["O", 0.088, 0.1822, 0.7745], ["Al", 0.396, 0.4462, 0.83], ["O", 0.9674, 0.5039, 0.9631], ["Nb", 0.9232, 0.5497, 0.7304], ["Al", 0.5267, 0.4912, 0.6971], ["O", 0.0497, 0.0517, 0.6382], ["Nb", 0.6135, 0.0902, 0.8847], ["Al", 0.6731, 0.8775, 0.9212]]}, "structure_after_r2scan": {"lattice_angstrom": [[9.567, 5.524, 0.0], [-9.567, 5.524, 0.0], [0.0, 0.0, 46.696]], "sites_fractional": [["Ga", 0.994, 0.5047, 0.6049], ["Ga", 0.1621, 0.8307, 0.6011], ["Ga", 0.0006, 0.0038, 0.6], ["Ga", 0.1658, 0.3373, 0.5996], ["Ga", 0.3302, 0.6666, 0.6004], ["Ga", 0.329, 0.1636, 0.5985], ["Ga", 0.4985, 0.5005, 0.5987], ["Ga", 0.665, 0.8368, 0.5994], ["Ga", 0.4971, 0.0012, 0.6018], ["Ga", 0.662, 0.3289, 0.6015], ["Ga", 0.8305, 0.6663, 0.5982], ["Ga", 0.8396, 0.1712, 0.6044], ["N", 0.1641, 0.666, 0.5879], ["N", 0.3308, 0.9962, 0.5865], ["N", 0.1664, 0.171, 0.5859], ["N", 0.3324, 0.5021, 0.5864], ["N", 0.497, 0.8349, 0.5873], ["N", 0.4972, 0.3325, 0.587], ["N", 0.6639, 0.6691, 0.586], ["N", 0.833, 0.0022, 0.5876], ["N", 0.6687, 0.1645, 0.5886], ["N", 0.8255, 0.4959, 0.5871], ["N", 0.998, 0.8355, 0.5864], ["N", 0.9999, 0.3411, 0.5883], ["Ga", 0.1655, 0.6659, 0.546], ["Ga", 0.3331, 0.9985, 0.5451], ["Ga", 0.1667, 0.1675, 0.5447], ["Ga", 0.3328, 0.5002, 0.5448], ["Ga", 0.4992, 0.8338, 0.5454], ["Ga", 0.5004, 0.3332, 0.5451], ["Ga", 0.6667, 0.6674, 0.5446], ["Ga", 0.8336, 0.0012, 0.5457], ["Ga", 0.6677, 0.1661, 0.5463], ["Ga", 0.8327, 0.4986, 0.5456], ["Ga", 0.0003, 0.8342, 0.545], ["Ga", 0.9992, 0.3349, 0.5464], ["N", 0.0, 0.5, 0.5315], ["N", 0.1667, 0.8333, 0.5315], ["N", 0.0, 0.0, 0.5315], ["N", 0.1667, 0.3333, 0.5315], ["N", 0.3333, 0.6667, 0.5315], ["N", 0.3333, 0.1667, 0.5315], ["N", 0.5, 0.5, 0.5315], ["N", 0.6667, 0.8333, 0.5315], ["N", 0.5, 0.0, 0.5315], ["N", 0.6667, 0.3333, 0.5315], ["N", 0.8333, 0.6667, 0.5315], ["N", 0.8333, 0.1667, 0.5315], ["Ga", 0.0, 0.5, 0.4896], ["Ga", 0.1667, 0.8333, 0.4896], ["Ga", 0.0, 0.0, 0.4896], ["Ga", 0.1667, 0.3333, 0.4896], ["Ga", 0.3333, 0.6667, 0.4896], ["Ga", 0.3333, 0.1667, 0.4896], ["Ga", 0.5, 0.5, 0.4896], ["Ga", 0.6667, 0.8333, 0.4896], ["Ga", 0.5, 0.0, 0.4896], ["Ga", 0.6667, 0.3333, 0.4896], ["Ga", 0.8333, 0.6667, 0.4896], ["Ga", 0.8333, 0.1667, 0.4896], ["N", 0.1667, 0.6667, 0.4759], ["N", 0.3333, 1.0, 0.4759], ["N", 0.1667, 0.1667, 0.4759], ["N", 0.3333, 0.5, 0.4759], ["N", 0.5, 0.8333, 0.4759], ["N", 0.5, 0.3333, 0.4759], ["N", 0.6667, 0.6667, 0.4759], ["N", 0.8333, 1.0, 0.4759], ["N", 0.6667, 0.1667, 0.4759], ["N", 0.8333, 0.5, 0.4759], ["N", 0.0, 0.8333, 0.4759], ["N", 1.0, 0.3333, 0.4759], ["Ga", 0.1667, 0.6667, 0.434], ["Ga", 0.3333, 1.0, 0.434], ["Ga", 0.1667, 0.1667, 0.434], ["Ga", 0.3333, 0.5, 0.434], ["Ga", 0.5, 0.8333, 0.434], ["Ga", 0.5, 0.3333, 0.434], ["Ga", 0.6667, 0.6667, 0.434], ["Ga", 0.8333, 1.0, 0.434], ["Ga", 0.6667, 0.1667, 0.434], ["Ga", 0.8333, 0.5, 0.434], ["Ga", 0.0, 0.8333, 0.434], ["Ga", 1.0, 0.3333, 0.434], ["N", 0.0, 0.5, 0.4203], ["N", 0.1667, 0.8333, 0.4203], ["N", 0.0, 0.0, 0.4203], ["N", 0.1667, 0.3333, 0.4203], ["N", 0.3333, 0.6667, 0.4203], ["N", 0.3333, 0.1667, 0.4203], ["N", 0.5, 0.5, 0.4203], ["N", 0.6667, 0.8333, 0.4203], ["N", 0.5, 0.0, 0.4203], ["N", 0.6667, 0.3333, 0.4203], ["N", 0.8333, 0.6667, 0.4203], ["N", 0.8333, 0.1667, 0.4203], ["Ga", 0.0, 0.5, 0.3784], ["Ga", 0.1667, 0.8333, 0.3784], ["Ga", 0.0, 0.0, 0.3784], ["Ga", 0.1667, 0.3333, 0.3784], ["Ga", 0.3333, 0.6667, 0.3784], ["Ga", 0.3333, 0.1667, 0.3784], ["Ga", 0.5, 0.5, 0.3784], ["Ga", 0.6667, 0.8333, 0.3784], ["Ga", 0.5, 0.0, 0.3784], ["Ga", 0.6667, 0.3333, 0.3784], ["Ga", 0.8333, 0.6667, 0.3784], ["Ga", 0.8333, 0.1667, 0.3784], ["N", 0.1667, 0.6667, 0.3647], ["N", 0.3333, 1.0, 0.3647], ["N", 0.1667, 0.1667, 0.3647], ["N", 0.3333, 0.5, 0.3647], ["N", 0.5, 0.8333, 0.3647], ["N", 0.5, 0.3333, 0.3647], ["N", 0.6667, 0.6667, 0.3647], ["N", 0.8333, 1.0, 0.3647], ["N", 0.6667, 0.1667, 0.3647], ["N", 0.8333, 0.5, 0.3647], ["N", 0.0, 0.8333, 0.3647], ["N", 1.0, 0.3333, 0.3647], ["H", 0.3333, 1.0, 0.3428], ["H", 0.1667, 0.1667, 0.3428], ["H", 0.3333, 0.5, 0.3428], ["H", 0.5, 0.8333, 0.3428], ["H", 0.6667, 0.6667, 0.3428], ["H", 0.6667, 0.1667, 0.3428], ["H", 0.8333, 0.5, 0.3428], ["H", 0.0, 0.8333, 0.3428], ["H", 1.0, 0.3333, 0.3428], ["Ga", 0.001, 0.5012, 0.0008], ["Ga", 0.1696, 0.837, 0.9999], ["Ga", 0.0056, 0.0063, 0.9999], ["Ga", 0.1734, 0.3351, 0.0005], ["Ga", 0.3301, 0.6601, 0.9978], ["Ga", 0.3355, 0.1669, 0.0024], ["Ga", 0.5072, 0.4953, 0.9985], ["Ga", 0.667, 0.8342, 0.9984], ["Ga", 0.5018, 0.9998, 0.0025], ["Ga", 0.6661, 0.329, 0.0017], ["Ga", 0.8391, 0.6702, 0.0008], ["Ga", 0.8335, 0.1696, 0.9999], ["N", 0.169, 0.6694, 0.0129], ["N", 0.3338, 0.9996, 0.015], ["N", 0.169, 0.1681, 0.0149], ["N", 0.3424, 0.5014, 0.0129], ["N", 0.4985, 0.8277, 0.0125], ["N", 0.5015, 0.3326, 0.0148], ["N", 0.6692, 0.668, 0.0127], ["N", 0.8345, 0.0006, 0.0121], ["N", 0.6672, 0.1639, 0.0157], ["N", 0.833, 0.5013, 0.0141], ["N", 0.0035, 0.8375, 0.0139], ["N", 0.0055, 0.3354, 0.0135], ["Ga", 0.1675, 0.6675, 0.0551], ["Ga", 0.333, 0.9997, 0.0562], ["Ga", 0.1666, 0.1669, 0.0561], ["Ga", 0.3352, 0.5005, 0.0549], ["Ga", 0.4995, 0.8316, 0.055], ["Ga", 0.5002, 0.3339, 0.0561], ["Ga", 0.6665, 0.6666, 0.055], ["Ga", 0.8333, 1.0, 0.0548], ["Ga", 0.6668, 0.1663, 0.0565], ["Ga", 0.8332, 0.5004, 0.0558], ["Ga", 0.0008, 0.8342, 0.0556], ["Ga", 0.0008, 0.3334, 0.0553], ["N", 0.0, 0.5, 0.0693], ["N", 0.1667, 0.8333, 0.0693], ["N", 0.0, 0.0, 0.0693], ["N", 0.1667, 0.3333, 0.0693], ["N", 0.3333, 0.6667, 0.0693], ["N", 0.3333, 0.1667, 0.0693], ["N", 0.5, 0.5, 0.0693], ["N", 0.6667, 0.8333, 0.0693], ["N", 0.5, 0.0, 0.0693], ["N", 0.6667, 0.3333, 0.0693], ["N", 0.8333, 0.6667, 0.0693], ["N", 0.8333, 0.1667, 0.0693], ["Ga", 0.0, 0.5, 0.1112], ["Ga", 0.1667, 0.8333, 0.1112], ["Ga", 0.0, 0.0, 0.1112], ["Ga", 0.1667, 0.3333, 0.1112], ["Ga", 0.3333, 0.6667, 0.1112], ["Ga", 0.3333, 0.1667, 0.1112], ["Ga", 0.5, 0.5, 0.1112], ["Ga", 0.6667, 0.8333, 0.1112], ["Ga", 0.5, 0.0, 0.1112], ["Ga", 0.6667, 0.3333, 0.1112], ["Ga", 0.8333, 0.6667, 0.1112], ["Ga", 0.8333, 0.1667, 0.1112], ["N", 0.1667, 0.6667, 0.1249], ["N", 0.3333, 1.0, 0.1249], ["N", 0.1667, 0.1667, 0.1249], ["N", 0.3333, 0.5, 0.1249], ["N", 0.5, 0.8333, 0.1249], ["N", 0.5, 0.3333, 0.1249], ["N", 0.6667, 0.6667, 0.1249], ["N", 0.8333, 1.0, 0.1249], ["N", 0.6667, 0.1667, 0.1249], ["N", 0.8333, 0.5, 0.1249], ["N", 0.0, 0.8333, 0.1249], ["N", 1.0, 0.3333, 0.1249], ["Ga", 0.1667, 0.6667, 0.1669], ["Ga", 0.3333, 1.0, 0.1669], ["Ga", 0.1667, 0.1667, 0.1669], ["Ga", 0.3333, 0.5, 0.1669], ["Ga", 0.5, 0.8333, 0.1669], ["Ga", 0.5, 0.3333, 0.1669], ["Ga", 0.6667, 0.6667, 0.1669], ["Ga", 0.8333, 1.0, 0.1669], ["Ga", 0.6667, 0.1667, 0.1669], ["Ga", 0.8333, 0.5, 0.1669], ["Ga", 0.0, 0.8333, 0.1669], ["Ga", 1.0, 0.3333, 0.1669], ["N", 0.0, 0.5, 0.1806], ["N", 0.1667, 0.8333, 0.1806], ["N", 0.0, 0.0, 0.1806], ["N", 0.1667, 0.3333, 0.1806], ["N", 0.3333, 0.6667, 0.1806], ["N", 0.3333, 0.1667, 0.1806], ["N", 0.5, 0.5, 0.1806], ["N", 0.6667, 0.8333, 0.1806], ["N", 0.5, 0.0, 0.1806], ["N", 0.6667, 0.3333, 0.1806], ["N", 0.8333, 0.6667, 0.1806], ["N", 0.8333, 0.1667, 0.1806], ["Ga", 0.0, 0.5, 0.2225], ["Ga", 0.1667, 0.8333, 0.2225], ["Ga", 0.0, 0.0, 0.2225], ["Ga", 0.1667, 0.3333, 0.2225], ["Ga", 0.3333, 0.6667, 0.2225], ["Ga", 0.3333, 0.1667, 0.2225], ["Ga", 0.5, 0.5, 0.2225], ["Ga", 0.6667, 0.8333, 0.2225], ["Ga", 0.5, 0.0, 0.2225], ["Ga", 0.6667, 0.3333, 0.2225], ["Ga", 0.8333, 0.6667, 0.2225], ["Ga", 0.8333, 0.1667, 0.2225], ["N", 0.1667, 0.6667, 0.2362], ["N", 0.3333, 1.0, 0.2362], ["N", 0.1667, 0.1667, 0.2362], ["N", 0.3333, 0.5, 0.2362], ["N", 0.5, 0.8333, 0.2362], ["N", 0.5, 0.3333, 0.2362], ["N", 0.6667, 0.6667, 0.2362], ["N", 0.8333, 1.0, 0.2362], ["N", 0.6667, 0.1667, 0.2362], ["N", 0.8333, 0.5, 0.2362], ["N", 0.0, 0.8333, 0.2362], ["N", 1.0, 0.3333, 0.2362], ["H", 0.3333, 1.0, 0.258], ["H", 0.1667, 0.1667, 0.258], ["H", 0.3333, 0.5, 0.258], ["H", 0.5, 0.8333, 0.258], ["H", 0.6667, 0.6667, 0.258], ["H", 0.6667, 0.1667, 0.258], ["H", 0.8333, 0.5, 0.258], ["H", 0.0, 0.8333, 0.258], ["H", 1.0, 0.3333, 0.258], ["O", 0.6038, 0.2679, 0.6391], ["O", 0.9937, 0.5153, 0.8323], ["O", 0.2507, 0.048, 0.6851], ["Al", 0.9549, 0.6752, 0.6581], ["O", 0.9235, 0.7209, 0.7415], ["O", 0.5011, 0.3725, 0.9037], ["Nb", 0.5474, 0.2575, 0.7273], ["Al", 0.5851, 0.3521, 0.9345], ["O", 0.9784, 0.8453, 0.6779], ["Nb", 0.4628, 0.1563, 0.6639], ["O", 0.3814, 0.3092, 0.8052], ["O", 0.0402, 0.0221, 0.9601], ["Al", 0.1888, 0.1738, 0.9427], ["Al", 0.0393, 0.1925, 0.6552], ["O", 0.0073, 0.3529, 0.9221], ["O", 0.2334, 0.0339, 0.7945], ["O", 0.2246, 0.001, 0.8603], ["Al", 0.0091, 0.8583, 0.9454], ["Nb", 0.9631, 0.1766, 0.8956], ["Nb", 0.9728, 0.6328, 0.8067], ["O", 0.3722, 0.491, 0.6898], ["O", 0.4964, 0.32, 0.6858], ["O", 0.7385, 0.1161, 0.7917], ["Al", 0.6832, 0.6618, 0.9473], ["O", 0.5332, 0.5627, 0.8554], ["Al", 0.1737, 0.0995, 0.7109], ["O", 0.5023, 0.1409, 0.8641], ["O", 0.2763, 0.5991, 0.9602], ["O", 0.8891, 0.1807, 0.6415], ["O", 0.3337, 0.1639, 0.9626], ["O", 0.325, 0.4056, 0.7603], ["Nb", 0.0128, 0.8889, 0.8692], ["O", 0.4964, 0.8188, 0.691], ["Al", 0.9267, 0.079, 0.7177], ["O", 0.0106, 0.9778, 0.7269], ["O", 0.9801, 0.291, 0.8648], ["O", 0.0276, 0.3779, 0.7881], ["O", 0.5338, 0.1826, 0.763], ["O", 0.3111, 0.1789, 0.7362], ["O", 0.6652, 0.6484, 0.6876], ["O", 0.7772, 0.9229, 0.7062], ["O", 0.8344, 0.0086, 0.9143], ["O", 0.993, 0.8679, 0.9091], ["O", 0.6519, 0.2991, 0.9636], ["O", 0.3019, 0.8848, 0.9097], ["Nb", 0.3548, 0.0123, 0.9398], ["Nb", 0.2062, 0.7372, 0.8828], ["Al", 0.9343, 0.2004, 0.7773], ["O", 0.8896, 0.1676, 0.7418], ["O", 0.879, 0.6088, 0.694], ["O", 0.5083, 0.1572, 0.9183], ["Nb", 0.6919, 0.6992, 0.829], ["O", 0.0022, 0.0538, 0.8699], ["Al", 0.6621, 0.674, 0.651], ["O", 0.3729, 0.5134, 0.9117], ["O", 0.2017, 0.3244, 0.9618], ["O", 0.7725, 0.2052, 0.9029], ["O", 0.0346, 0.7099, 0.8792], ["O", 0.2436, 0.4512, 0.8308], ["O", 0.1197, 0.8227, 0.6395], ["O", 0.6574, 0.8048, 0.9583], ["Al", 0.3373, 0.502, 0.6549], ["Nb", 0.2124, 0.4685, 0.9303], ["O", 0.1616, 0.7477, 0.793], ["O", 0.8142, 0.1886, 0.9622], ["Nb", 0.8417, 0.3465, 0.9398], ["O", 0.9507, 0.1677, 0.8178], ["O", 0.3128, 0.1173, 0.6369], ["O", 0.6952, 0.0481, 0.8542], ["O", 0.8091, 0.6719, 0.6374], ["Al", 0.4903, 0.8287, 0.6543], ["O", 0.6384, 0.8161, 0.6398], ["Nb", 0.2595, 0.9067, 0.8165], ["O", 0.6496, 0.6903, 0.9116], ["Nb", 0.8597, 0.7806, 0.712], ["O", 0.9717, 0.5419, 0.6412], ["O", 0.4389, 0.968, 0.8025], ["O", 0.789, 0.628, 0.8107], ["O", 0.5148, 0.1129, 0.7006], ["O", 0.4788, 0.9757, 0.6422], ["O", 0.1437, 0.2478, 0.9124], ["Al", 0.5187, 0.534, 0.8931], ["O", 0.3503, 0.6625, 0.6409], ["O", 0.3417, 0.2987, 0.8592], ["O", 0.1891, 0.3498, 0.6403], ["O", 0.0689, 0.1696, 0.692], ["O", 0.5519, 0.4489, 0.7337], ["Nb", 0.2624, 0.2029, 0.7759], ["O", 0.5548, 0.9067, 0.9048], ["Al", 0.5729, 0.0574, 0.7771], ["Nb", 0.0542, 0.3742, 0.8268], ["O", 0.9057, 0.5294, 0.7736], ["O", 0.5766, 0.9607, 0.7473], ["O", 0.6777, 0.725, 0.7413], ["O", 0.0631, 0.5381, 0.7226], ["O", 0.5667, 0.4928, 0.9595], ["O", 0.4601, 0.9739, 0.9642], ["O", 0.7244, 0.8688, 0.8154], ["Nb", 0.4927, 0.5598, 0.7611], ["O", 0.7393, 0.3525, 0.7247], ["O", 0.1899, 0.5801, 0.8997], ["O", 0.2933, 0.7955, 0.8477], ["O", 0.5009, 0.5253, 0.6385], ["O", 0.2507, 0.0979, 0.9149], ["O", 0.4337, 0.6765, 0.7464], ["Nb", 0.5865, 0.8322, 0.7251], ["O", 0.7589, 0.4368, 0.9208], ["O", 0.8536, 0.7172, 0.9608], ["O", 0.1622, 0.864, 0.9599], ["O", 0.8141, 0.7711, 0.8601], ["O", 0.0393, 0.8132, 0.8294], ["O", 0.5173, 0.5807, 0.8023], ["Al", 0.7736, 0.0447, 0.822], ["Nb", 0.3664, 0.1785, 0.8806], ["Al", 0.1331, 0.9713, 0.6564], ["O", 0.0869, 0.1685, 0.7747], ["Al", 0.3943, 0.4338, 0.8304], ["O", 0.968, 0.4946, 0.9625], ["Nb", 0.9113, 0.5344, 0.7305], ["Al", 0.5186, 0.4831, 0.6976], ["O", 0.043, 0.0465, 0.6387], ["Nb", 0.6112, 0.0761, 0.8852], ["Al", 0.6715, 0.864, 0.9211]]}, "definitions": "The barrier for holes is the channel's valence edge less the insulator's, and that for electrons is the insulator's conduction edge less the channel's. By our own rule, the glass's valence edge passes over one filled level for every 20 anions, which in oxides usually puts it 0.2 to 0.7 eV under the highest, and with nitrogen can put it further. Its conduction edge passes over up to as many empty levels that are spread over fewer than ten atoms.", "run_times": ["r²SCAN and HSE06 on the channel's crystal (4 atoms): 11 s on 16 vCPUs (Intel Xeon).", "melt, quench and vibrations of the glass with PET-MAD, 6 runs (108 atoms): 1,263 to 2,820 s each on 4 vCPUs (AMD EPYC, Intel Xeon).", "r²SCAN relaxation of the glass in the DFT code, 6 runs (108 atoms): 169 to 514 s each on 16 vCPUs (AMD EPYC, Intel Xeon).", "levels of the glass in the DFT code, once with HSE06 and twice with dielectric-dependent PBE0, 6 runs (108 atoms): 266 to 486 s each on 16 vCPUs (AMD EPYC, Intel Xeon).", "melt and quench of the insulator on the channel with PET-MAD, 10 runs (291 atoms): 1,407 to 2,378 s each on 16 vCPUs (AMD EPYC).", "r²SCAN relaxation of the stack in the DFT code, 10 runs (381 atoms): 387 to 877 s each on 16 vCPUs (AMD EPYC, Intel Xeon)."]}